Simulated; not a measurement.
{"formula": "K2TlScF6", "space_group": "R-3", "property": "spin–orbit splittings at the band edges", "method": {"name": "r²SCAN with spin–orbit coupling", "program": "dft", "known_error": "In our tests on 11 semiconductors with no atom heavier than tellurium, r²SCAN's split-off energies were typically 5% under the measured ones (in Carrier and Wei, arXiv:cond-mat/0403409), while its gaps are usually too narrow, and its spin splittings have had only one test against measurement (Sakano et al., arXiv:1205.3005)."}, "notes": ["The bands, and so the gap, were made self-consistent with spin–orbit coupling, with no atom moved.", "The crystal has an inversion, which with time reversal keeps every level twofold, so no band's spins are split.", "Coordinates of k are in the reciprocal axes of the conventional cell.", "The remaining notes are on the crystal's structure and ground state.", "The gap of a halide in r²SCAN is typically 25 to 35% too narrow, by our tests.", "With spin–orbit coupling a gap in r²SCAN is usually too narrow, so it needn't be nearer the real one than the gap without."], "values": {"r²SCAN_gap_without_the_coupling_eV": 5.29, "r²SCAN_gap_with_the_coupling_eV": 5.01, "valence_top_at": "zone-boundary point k = (0.5, 0, 0.5)", "conduction_bottom_at": "zone-boundary point k = (0, 0, 1.5)", "valence_spin_splitting_meV": 0, "valence_spin_splitting_coefficient_α_eV_Å": 0, "conduction_spin_splitting_meV": 0, "conduction_spin_splitting_coefficient_α_eV_Å": 0}, "structure": {"cell": {"a": 6.513, "c": 15.04}, "sites": [["K", "6c", 0, 0, 0.2678], ["Tl", "3a", 0, 0, 0], ["Sc", "3b", 0, 0, 0.5], ["F", "18f", 0.0254, 0.263, 0.579]], "relaxed_in": "r²SCAN", "starting_structure": "a calculated one from the Alexandria database"}, "ground_state": {"method": "r²SCAN", "program": "dft", "energy_above_hull_meV_per_atom": 23, "magnetic_order": "none"}, "notes_on_the_results": {"notes": ["Without the coupling, neither edge is a threefold level that lies clear of the other bands, so no split-off energy is given."]}, "run_times": {"this_property": ["r²SCAN+SOC single point with band energies (10 atoms, 4×4×4 k-mesh, with a search for the band edges over many further k-points): 6 s on 16 vCPUs (Intel Xeon)."]}}